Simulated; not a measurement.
{"formula": "Pd16S7", "space_group": "I-43m", "property": "optical response and colour of a metal", "method": {"name": "r²SCAN", "program": "dft", "known_error": "In our tests on 21 metals, its reflectance near 633 nm missed the measured one by 4 percentage points in the median, but by 19 to 28 in copper, TiN and AuAl₂, and in an earlier test by 38 in VN."}, "notes": ["The spectrum is that of independent particles, without local fields or spin–orbit coupling. The free electrons' damping isn't calculated, but taken as 0.1 eV. The transitions between bands are smeared by 0.1 eV, and their lifetimes, which would smooth peaks and dips, are left out.", "A reflectance is a flat surface's at normal incidence, and the colour is that of its mirror reflection in daylight. They and ε are means over polarisations. The film is free-standing and has that mean ε, and the sunlight is AM1.5G. The sphere is far smaller than the wavelength, and a value for a range is a mean over photon energy. The dip is the lowest clear local minimum from 390 to 750 nm, and its place is only rough.", "The lowest plasmon is taken as the first energy at which ε₁ rises through zero with an ε₂ under 2, or under 5 if that zero is sharp. The strongest peak of energy loss can lie far higher. Over 8 eV ε₁ often grazes zero, so the plasmon can be many eV wide, and another zero could have counted. Its energy hasn't been tested against measurement."], "values": {"unscreened_plasma_energy_of_free_electrons_eV": 1.88, "lowest_plasmon_eV": 16.93, "interband_onset_eV": null, "reflectance_percent": {"450 nm": 38, "550 nm": 46, "633 nm": 45, "650 nm": 46}, "permittivity_at_633_nm": {"ε1": 1.2, "ε2": 13}, "dip_in_reflectance": {"wavelength_nm": 400, "reflectance_percent": 36}, "interband_ε2": {"0.5 eV": 38, "0.75 eV": 39, "1 eV": 36, "1.25 eV": 29, "1.5 eV": 25, "2 eV": 13, "3 eV": 9.8, "5 eV": 8.0}, "colour_CIELAB": {"L*": 73, "a*": -2, "b*": 7, "C*": 8}, "sunlight_absorbed_by_an_opaque_piece_percent": 49, "daylight_through_a_10_nm_film_percent": 34, "absorption_of_a_small_sphere_in_water_um2_per_um3": {"400 to 700 nm": 18, "700 to 1350 nm": 5.8}, "mean_interband_ε2_from_800_to_2500_nm": 33}, "structure": {"cell": {"a": 8.987}, "sites": [["Pd", "8c", 0.1158, 0.1158, 0.1158], ["Pd", "24g", 0.1692, 0.1692, 0.4174], ["S", "6b", 0, 0.5, 0.5], ["S", "8c", 0.3437, 0.3437, 0.3437]], "relaxed_in": "r²SCAN", "starting_structure": "a measured one from the Crystallography Open Database"}, "ground_state": {"method": "r²SCAN", "program": "dft", "energy_above_hull_meV_per_atom": 0, "magnetic_order": "none"}, "notes_on_the_results": {"notes": ["The mean ε₁ first rises through zero at 0.44 eV, but with an ε₂ of 45 that is too damped to count as a plasmon. The lowest zero that is sharp, or has little loss, is the plasmon at 16.93 eV.", "The mean ε₂ of the transitions between bands is already over 1 at 0.3 eV, the lowest energy that is looked at, so no onset is given. A clear window, in which it stays under 1 just above the plasmon, is looked for only where the plasmon lies under 5 eV.", "The absorption of a small sphere of it in water has no strong, clear peak between 0.5 and 5 eV, but rises to 51 μm² per μm³ by 5 eV. The sphere's plasmon needs ε₁ near −3.5 and a small ε₂."]}, "run_times": {"this_property": ["r²SCAN single point with independent-particle optics (23 atoms, 6×6×6 k-mesh, 189 empty bands): 88 min on 4 vCPUs (Intel Xeon)."]}}